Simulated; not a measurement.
{"formula": "KTlAg2I4", "space_group": "I222", "property": "electric field gradients and quadrupole couplings", "method": {"name": "r²SCAN+rVV10", "program": "dft", "known_error": "In our tests on 74 crystals, 83 quadrupole couplings of various elements lay typically 10% from the measured ones, and within 25% four times in five, though small ones can be far off."}, "notes": ["The gradients are for atoms at rest. Vzz is the tensor's principal value of largest size. A coupling is the size of eQVzz/h, for the isotope's tabulated quadrupole moment Q (Stone, IAEA, INDC(NDS)-0833, 2021).", "Spin–orbit coupling is left out, which can move the gradients at and beside Tl and I. In our tests it moved some heavy elements' by next to nothing, and Bi's in Bi₂Se₃ by over half.", "We haven't compared a gradient at Tl with measurement, so the known error doesn't cover it.", "The remaining notes are on the crystal's structure and ground state.", "r²SCAN+rVV10 puts Cu's and Ag's filled d levels too high, so such a compound's gap is typically 1 to 2 eV too narrow, and can close."], "values": {"sites": {"K": {"Vzz_1e21_V_per_m2": 0.57, "asymmetry": 0.65, "isotope": "39K", "quadrupole_coupling_size_MHz": 0.834, "highest_NQR_line_MHz": 0.445}, "Tl": {"Vzz_1e21_V_per_m2": -2.84, "asymmetry": 0.23}, "Ag": {"Vzz_1e21_V_per_m2": -14.9, "asymmetry": 0.14}, "I": {"Vzz_1e21_V_per_m2": 30.9, "asymmetry": 0.43, "Vzz_axis": "towards a neighbouring Ag", "isotope": "127I", "quadrupole_coupling_size_MHz": 514, "highest_NQR_line_MHz": 149}}}, "structure": {"cell": {"a": 8.377, "b": 8.407, "c": 8.407}, "sites": [["K", "2a", 0, 0, 0], ["Tl", "2c", 0, 0, 0.5], ["Ag", "4j", 0, 0.5, 0.1736], ["I", "8k", 0.222, 0.2779, 0.2182]], "relaxed_in": "r²SCAN+rVV10", "starting_structure": "a calculated one from the Alexandria database"}, "ground_state": {"method": "r²SCAN+rVV10", "program": "dft", "energy_above_hull_meV_per_atom": 68, "magnetic_order": "none"}, "notes_on_the_results": {"notes": ["By Löwdin's projections, I's p orbital along the axis of Vzz holds 1.71 electrons, and the two across it 1.87 each on average. These counts move charge from anions to cations, so they compare only between sites with like neighbours, and to about 0.03 electron. In our tests an imbalance of under 0.2 electron followed the gradient poorly."]}, "run_times": {"this_property": ["r²SCAN+rVV10 single point with electric field gradients (8 atoms, 5×5×5 k-mesh): 48 s on 4 vCPUs (Intel Xeon).", "r²SCAN+rVV10 single point (8 atoms, 5×5×5 k-mesh): 57 s on 4 vCPUs (Intel Xeon).", "Together these used 7.0 vCPU-minutes."]}}